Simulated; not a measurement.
{"conductor": "CuAl2 (θ phase)", "space_group": "I4/mcm (140)", "shape": "a free-standing (110) film with both faces ending in Al that, as cut, lies 1.35 Å above the next layer, of Al", "atoms_in_the_bare_cut's_repeat": "Al14Cu6", "nominal_thickness_nm_at_r²SCAN's_lattice": 1.41, "series": ["The (110) films of CuAl2 (θ phase) with both faces ending in Al that, as cut, lies 1.35 Å above the next layer, of Al"], "about": "The ballistic conductance counts the channels that are open along the current, with the atoms at rest. It's the most that this perfect periodic structure could pass, with ideal contacts, and isn't a resistivity: a real line conducts far less once it's longer than a mean free path, and roughness can scatter its surface's states most.", "method": "Plane-wave PAW DFT in VASP, in r²SCAN, PBEsol and RPBE, at 450 eV, with the datasets Al and Cu, about 15 Å of vacuum and no dipole correction. The structure is r²SCAN's, and in PBEsol and RPBE it's scaled evenly to that method's own bulk volume, without being relaxed again. The self-consistent run, which gives the work function, has a Gaussian smearing of 0.06 eV, and k-points that span 60 Å or more. In its fixed potential we took the bands and their slopes at 1048 k-points in r²SCAN, on a mesh that is 3 times as fine near the Fermi level. Our own script then continued each level linearly across its cell of that mesh, found the chemical potential at 300 K, and averaged the number of open channels over the electrons' energies. The bulk's values are calculated likewise, along the same direction. The nominal thickness is that of a layer that holds the conductor's atoms at the bulk's mean volume for an atom. The excess energy is at 0 K, over as much of the bulk crystal as its atoms make, with the rest as Al metal. That is a lower bound, as the conductor may form a richer compound before it can stand beside that element. 1 fΩ m² is 10⁻¹⁵ Ω m², and one quantum is 77.5 µS.", "structure_found_by": "It's a flat cut through the crystal. It keeps r²SCAN's bulk lattice along its plane, in the shortest repeat. PBEsol relaxed all its atoms, both as cut and from a shaken start with no symmetry. The shaken one ended no lower, to within 7 meV, so r²SCAN then relaxed the other. Longer repeats and other packings weren't searched, so it needn't be the lowest form, and a real film might reconstruct or break up. r²SCAN's relaxation has 0.1 eV of smearing, and k-points that span 40 Å or more. With those it also tried a start with parallel moments and one with mixed signs. No moment of 0.1 μB stayed that lowers the cell by 3 meV, so the final runs start with no spin.", "tests": "Our sums gave free electrons' exact conductance within 1% in one, two and three dimensions, but they can miscount at a node or a small gap, usually upwards, unless the mesh there is very fine. Several metals' bulk conductances are within about 1% of those that a second code, our DFT code, gave by another method, and CoSi's and CuAl2's within 3%. A finer mesh moved most tested bulks' by at most about 1%. In seven films, of Cu, Ru, Mo, NiAl, MoP, CoSi and NbAs, a cutoff of 600 eV, 5 Å more vacuum, denser k-points or a finer mesh for the bands moved r²SCAN's conductance by at most 1.1%, its excess energy by 0.4% and its work function by 0.03 eV (0.7%). ", "lab_check": "The conductance hasn't been checked against measurements. The work functions missed our check, on 24 clean faces of ten elements, in films of 1.5 nm or more, against Derry, Kern and Worth's recommended values (as arXiv:1902.07811 quotes them). On average r²SCAN's were 0.28 eV (5.9%) off, PBEsol's 0.20 eV (4.2%) and RPBE's 0.41 eV (8.7%), mostly too low, where our mark was 5%. Their changes between faces were 38 to 43% off, against a mark of 35%, though about 89% had the right sign.", "results": {"r²SCAN": {"ballistic_conductance_along": {"[001]": {"in_quanta_of_2e2_over_h_per_nm_of_width": 14.6, "per_area_of_the_cross_section_per_fOhm_m2": 0.798, "the_bulk's_per_fOhm_m2": 1.11, "over_the_bulk's": 0.716, "quanta_with_the_chemical_potential_shifted_by_eV": {"-0.2": 13.6, "-0.1": 14.2, "+0.1": 13.6, "+0.2": 14.2}, "conductivity_over_the_bulk's_if_all_states_had_one_lifetime": 0.548}, "[1-1-1]": {"in_quanta_of_2e2_over_h_per_nm_of_width": 14.5, "per_area_of_the_cross_section_per_fOhm_m2": 0.794, "the_bulk's_per_fOhm_m2": 0.955, "over_the_bulk's": 0.831, "quanta_with_the_chemical_potential_shifted_by_eV": {"-0.2": 14.4, "-0.1": 14.5, "+0.1": 13.3, "+0.2": 13.3}, "conductivity_over_the_bulk's_if_all_states_had_one_lifetime": 0.647}}, "density_of_states_at_the_chemical_potential_per_eV_and_atom_of_the_conductor": 0.359, "the_bulk's_density_of_states": 0.309, "work_function_eV": 4.43, "excess_energy_eV_per_atom": 0.142, "excess_energy_per_nominal_surface_J_m2": 1.12}, "PBEsol": {"lengths_scaled_by": 1.0025, "ballistic_conductance_along": {"[001]": {"in_quanta_of_2e2_over_h_per_nm_of_width": 14.4, "per_area_of_the_cross_section_per_fOhm_m2": 0.786, "the_bulk's_per_fOhm_m2": 1.14, "over_the_bulk's": 0.687, "quanta_with_the_chemical_potential_shifted_by_eV": {"-0.2": 14.3, "-0.1": 14.5, "+0.1": 14.2, "+0.2": 14.7}, "conductivity_over_the_bulk's_if_all_states_had_one_lifetime": 0.517}, "[1-1-1]": {"in_quanta_of_2e2_over_h_per_nm_of_width": 14.7, "per_area_of_the_cross_section_per_fOhm_m2": 0.805, "the_bulk's_per_fOhm_m2": 0.983, "over_the_bulk's": 0.819, "quanta_with_the_chemical_potential_shifted_by_eV": {"-0.2": 15.4, "-0.1": 14.9, "+0.1": 14.1, "+0.2": 13.7}, "conductivity_over_the_bulk's_if_all_states_had_one_lifetime": 0.644}}, "density_of_states_at_the_chemical_potential_per_eV_and_atom_of_the_conductor": 0.373, "the_bulk's_density_of_states": 0.327, "work_function_eV": 4.38, "excess_energy_eV_per_atom": 0.15, "excess_energy_per_nominal_surface_J_m2": 1.18}, "RPBE": {"lengths_scaled_by": 1.0202, "ballistic_conductance_along": {"[001]": {"in_quanta_of_2e2_over_h_per_nm_of_width": 13.7, "per_area_of_the_cross_section_per_fOhm_m2": 0.737, "the_bulk's_per_fOhm_m2": 1.13, "over_the_bulk's": 0.653, "quanta_with_the_chemical_potential_shifted_by_eV": {"-0.2": 14.4, "-0.1": 14.3, "+0.1": 13.8, "+0.2": 14.6}, "conductivity_over_the_bulk's_if_all_states_had_one_lifetime": 0.489}, "[1-1-1]": {"in_quanta_of_2e2_over_h_per_nm_of_width": 14.4, "per_area_of_the_cross_section_per_fOhm_m2": 0.774, "the_bulk's_per_fOhm_m2": 0.971, "over_the_bulk's": 0.797, "quanta_with_the_chemical_potential_shifted_by_eV": {"-0.2": 15.7, "-0.1": 14.8, "+0.1": 14.0, "+0.2": 13.9}, "conductivity_over_the_bulk's_if_all_states_had_one_lifetime": 0.631}}, "density_of_states_at_the_chemical_potential_per_eV_and_atom_of_the_conductor": 0.363, "the_bulk's_density_of_states": 0.335, "work_function_eV": 4.26, "excess_energy_eV_per_atom": 0.126, "excess_energy_per_nominal_surface_J_m2": 0.95}}, "agreement_on_the_conductance_per_area": {"[001]": {"range_across_methods_as_percent_of_their_mean": 8, "it_is": "below the bulk's in every method"}, "[1-1-1]": {"range_across_methods_as_percent_of_their_mean": 4, "it_is": "below the bulk's in every method"}}, "inside_the_film": {"about": "In r²SCAN. The shares of the conductance along [001] weigh each state by its projections on the atoms' spheres, which favour d orbitals.", "layers": 13, "spacings_of_the_top_layers_in_the_bulk_and_here_A": [[1.349, 1.264], [0.77, 0.866], [0.77, 0.702]], "percent_of_the_conductance_by_layer_from_the_top": [["Al2", 7.1], ["Al", 2.8], ["Cu2", 16.9], ["Al", 3.0], ["Al2", 7.5], ["Al", 3.7], ["Cu2", 18.0], ["Al", 3.7], ["Al2", 7.5], ["Al", 3.0], ["Cu2", 16.9], ["Al", 2.8], ["Al2", 7.1]]}, "structure_in_r²SCAN": {"repeat_A": [[4.7938, 0.0, 0.0], [2.3969, 4.2391, 0.0]], "currents'_directions": {"[001]": [1.0, 0.0, 0.0], "[1-1-1]": [0.492, -0.87, 0.0]}, "atoms_A": [["Al", 2.397, 3.48, 7.53], ["Al", 2.397, 0.759, 7.53], ["Al", 4.794, 2.12, 8.794], ["Cu", 5.992, 4.239, 9.66], ["Cu", 3.595, 4.239, 9.66], ["Al", 2.397, 2.12, 10.362], ["Al", 4.794, 3.461, 11.754], ["Al", 0.0, 0.778, 11.754], ["Al", 2.397, 2.12, 13.085], ["Cu", 3.595, 4.239, 13.85], ["Cu", 5.992, 4.239, 13.85], ["Al", 4.794, 2.12, 14.615], ["Al", 2.397, 3.461, 15.946], ["Al", 2.397, 0.778, 15.946], ["Al", 4.794, 2.12, 17.338], ["Cu", 5.992, 4.239, 18.04], ["Cu", 3.595, 4.239, 18.04], ["Al", 2.397, 2.12, 18.906], ["Al", 4.794, 3.48, 20.17], ["Al", 0.0, 0.759, 20.17]]}, "run_times": ["r²SCAN relaxation of a bulk crystal, in VASP, 4 runs (1 to 6 atoms): 12 to 274 s each on 16 vCPUs (AMD EPYC).", "r²SCAN bands of a bulk crystal, in VASP (6 atoms): 454 s on 32 vCPUs (AMD EPYC).", "PBEsol relaxation of a bulk crystal, in VASP, 4 runs (1 to 6 atoms): 6 to 126 s each on 16 vCPUs (AMD EPYC).", "PBEsol bands of a bulk crystal, in VASP (6 atoms): 163 s on 32 vCPUs (AMD EPYC).", "RPBE relaxation of a bulk crystal, in VASP, 4 runs (1 to 6 atoms): 6 to 134 s each on 16 vCPUs (AMD EPYC).", "RPBE bands of a bulk crystal, in VASP (6 atoms): 176 s on 32 vCPUs (Intel Xeon).", "PBEsol relaxation of a film, in VASP, 2 runs (20 atoms): 384 to 1,215 s each on 16 vCPUs (AMD EPYC).", "r²SCAN relaxation of a film, in VASP (20 atoms): 1,474 s on 16 vCPUs (AMD EPYC).", "r²SCAN single point of a film, in VASP, 2 runs (20 atoms): 1,266 to 1,367 s each on 16 vCPUs (AMD EPYC).", "r²SCAN bands of a film, in VASP (20 atoms): 16,830 s on 16 vCPUs (AMD EPYC).", "r²SCAN single point of a bulk crystal, in VASP, 2 runs (1 to 6 atoms): 20 to 382 s each on 16 vCPUs (AMD EPYC).", "PBEsol bands of a film, in VASP (20 atoms): 6,966 s on 16 vCPUs (AMD EPYC).", "PBEsol single point of a bulk crystal, in VASP, 2 runs (1 to 6 atoms): 5 to 424 s each on 16 vCPUs (AMD EPYC).", "RPBE bands of a film, in VASP (20 atoms): 6,520 s on 16 vCPUs (AMD EPYC).", "RPBE single point of a bulk crystal, in VASP, 2 runs (1 to 6 atoms): 37 to 441 s each on 16 vCPUs (AMD EPYC)."]}